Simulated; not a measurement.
{"formula": "Ag2InGaS4", "space_group": "I-4", "property": "point defect", "of": {"defect": "Ga on In's site"}, "method": {"name": "r²SCAN supercell at one k-point, searched from several starting structures in PBEsol, corrected for its size, and set against HSE06's band edges", "program": "VASP 6.6.1, with our DFT code for the band edges and the permittivity, and pydefect 0.10.1 for the correction", "known_error": "This sort of defect wasn't checked systematically, but donors' levels deeper than 0.1 eV were 0.4 eV from measured ones on average, and anion vacancies' 0.6 eV; formation energies were 0.5 eV off for Schottky and Frenkel pairs, nearly all in halides, and a like calculation of neutral oxygen vacancies was 0.8 eV off."}, "notes": ["Charges from +2 to −2 were calculated, in a supercell of 48 atoms whose images lie 10.7 Å apart. There, at one mean-value k-point, away from Γ, VASP relaxed 16 defect structures with PBEsol, and then, with r²SCAN, the best at each charge that the defect held. A relaxation stops, often at its first step in the second functional, once it is predicted to gain under 4 meV more in the first or 8 meV in the second, and that gain is counted. One that runs out of steps may have up to 50 meV left. The size correction (after Kumagai and Oba) uses a static permittivity of 9.3 to 9.5 by axis.", "An electron that might trap itself beside it wasn't sought. Only the nearest neighbours are listed, so longer bonds may be left out.", "The remaining notes are on the crystal's structure and ground state.", "r²SCAN puts Cu's and Ag's filled d levels too high, so such a compound's gap is typically 0.6 to 1.1 eV too narrow, and can close."], "caution": "Some of these results are doubtful; see the notes after them.", "values": {"host_band_gap_eV": 1.83, "stable_charges": [0], "transition_levels": [], "formation_energy_with_fermi_level_at_valence_band_top_eV": {"0": 0.08}, "formation_energy_with_fermi_level_in_mid_gap_eV": 0.08}, "structure": {"cell": {"a": 5.823, "c": 10.873}, "sites": [["Ag", "2a", 0, 0, 0], ["Ag", "2c", 0, 0.5, 0.25], ["In", "2b", 0, 0, 0.5], ["Ga", "2d", 0, 0.5, 0.75], ["S", "8g", 0.2244, 0.2653, 0.6316]], "relaxed_in": "r²SCAN", "starting_structure": "a calculated one from the Materials Project"}, "ground_state": {"method": "r²SCAN", "program": "our DFT code", "energy_above_hull_meV_per_atom": 0, "magnetic_order": "none"}, "notes_on_the_results": {"notes": ["Aligned by the mean electrostatic potential, HSE06's valence-band top lies 0.48 eV below r²SCAN's, and its conduction-band bottom 0.20 eV above r²SCAN's, whose gap is 1.15 eV with the supercell's settings. Unless it is said below, a deep level stays put while those edges move, so its depth changes by that edge's shift.", "The defect is neutral at every Fermi level, with no level in the gap.", "At a charge of 0, it has 4 S at 2.30 Å, where In had 4 S at 2.48 Å.", "With the Fermi level at the valence-band top, the formation energy is 1.39 eV at a charge of +2. By these runs that charge is never stable, and in a larger cell the defect may not keep it."]}, "run_times": {"this_property": ["Our DFT code, r²SCAN single point (8 atoms, 4×4×4 k-mesh): 6 s on 4 vCPUs (AMD EPYC).", "Our DFT code, HSE06 single point (8 atoms, 75 k-points): 30 s on 16 vCPUs (AMD EPYC).", "Our DFT code, r²SCAN single point with band energies (8 atoms, 5×5×5 k-mesh, bands at 4 k-points): 7 s on 4 vCPUs (AMD EPYC).", "Our DFT code, r²SCAN DFPT Γ-point phonons, permittivity and Born charges with their ground state (8 atoms, 128 k-points, 9×9×9 k-mesh for the density and further k-points of its own for the field's response): 80 s on 16 vCPUs (AMD EPYC).", "pydefect, finite-size charge corrections, 13 runs: 2 to 3 s each on 4 vCPUs (AMD EPYC), summing to 34 s.", "Its runs, timed or not, include those on the perfect crystal, and any on an element, but not those behind its hull of competing phases."]}}